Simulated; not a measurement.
{"material": "amorphous As₂₃Ga₂₃Ge₂₁Se₃₃", "nominal_atomic_percent": {"As": 23.0, "Ga": 23.0, "Ge": 21.0, "Se": 33.0}, "how_its_cells_were_made": "A learned potential (a NEP) cooled 6 melts of about 100 atoms (starting temperature 1200 K) at 0.7 K/ps, under 0.3 GPa, and another, PET-MAD, annealed them. VASP, in r²SCAN+rVV10 without spin, then relaxed each glass's atoms and volume at 0 K. The melts were cooled under a load, which was chosen to bring six trial glasses near their measured densities. So fast a quench leaves more disorder than a real glass has, and the composition may really crystallise or unmix.", "cells": 6, "density": {"method": "The volume that VASP's r²SCAN+rVV10 gave after the learned potential's quench.", "known_error": "It was about 4% under the measured density in 32 chalcogenide glasses and films.", "g_per_cm3": 4.94}, "thermal_conductivity": {"method": "Calculated by the harmonic theory of Allen and Feldman, in r²SCAN+rVV10 without spin, by our plane-wave PAW DFT code. That relaxed each cell's atoms again at its volume, to 0.003 eV/Å, and found its force constants by perturbation theory, at 420 eV and Γ. They were interpolated to 4×4×4 wavevectors, with the long-ranged forces of the Born charges. Those forces are left out in cells 1, 2 and 6, and the levels there are smeared by 0.05 eV. A mode's diffusivity sums its couplings to the others by the heat flux, and we gave that sum's delta function a Gaussian's standard deviation of 0.49 to 0.52 meV, which is four spacings of the lower half of the modes. The modes have Bose–Einstein statistics, and the structure is frozen at every temperature. Anharmonicity, the long free paths of sound waves, any electrons' heat and a film's interfaces are left out.", "known_error": "It usually reads low, and it failed its check on changes. For about 35 chalcogenide glasses and films at room temperature, it gave a median of about 0.75 of the measured value, and 0.6 to 1.15 for eight in ten. Most bulk selenides read about 0.7, as did Ge₂Sb₂Te₅, the best-measured film, while one laboratory's films and two Te-rich glasses mostly read high. It followed the changes among bulk Ge–Ga–Se glasses, but among like tellurides it did worse than assuming none. Other temperatures are unchecked, and many such glasses soften or crystallise below 600 K.", "numerical_tests": "In tests on about ten chalcogenide cells, another k-point moved the value at 300 K by up to 4%, and the recommended 500 eV by about 1% at most. Leaving out the Born charges' forces lowered it by 2 to 6%. VASP's force constants, with our own sum, gave 7% more in one cell. Twice the atoms moved GeSe₂'s by −1 ± 3%.", "at_300_k_w_per_m_k": 0.231, "its_standard_error_over_the_cells": 0.004, "by_cell_at_300_k_w_per_m_k": {"1": 0.237, "2": 0.247, "3": 0.223, "4": 0.219, "5": 0.237, "6": 0.222}, "thermal_diffusivity_at_300_k_mm2_per_s": 0.148, "by_temperature_w_per_m_k": {"100 K": 0.199, "150 K": 0.217, "200 K": 0.225, "250 K": 0.229, "300 K": 0.231, "400 K": 0.233, "500 K": 0.234, "600 K": 0.235}, "notes_on_the_results": {"cautions": ["Cell 6: Its response to a field was very uneven, or off by over 10% by the program's estimate, so it was run again without the field."]}}, "minimum_thermal_conductivity": {"method": "Cahill and Pohl's formula, for comparison, with the speeds of sound from Voigt's averages of VASP's r²SCAN+rVV10 elastic constants. For those a learned potential proposed how the ions follow a strain.", "known_error": "It reads high. For about 35 chalcogenides, the value at 300 K was a median 1.3 times the measured one, and 1.1 to 2.1 for eight in ten. Such cells' Young's moduli average about 14% under the measured ones, so the speeds are probably a little low.", "longitudinal_and_transverse_speeds_km_per_s": [3.32, 1.89], "at_300_k_w_per_m_k": 0.45, "at_high_temperature_w_per_m_k": 0.46}, "thermodynamics": {"method": "Our harmonic sums over the same r²SCAN+rVV10 modes of our DFT code, at constant volume.", "known_error": "They weren't checked against measurements. They leave out anharmonicity, expansion, the glass transition and the configurational entropy.", "heat_capacity_j_per_g_k": {"100 K": 0.222, "150 K": 0.272, "200 K": 0.296, "250 K": 0.309, "300 K": 0.316, "400 K": 0.324, "500 K": 0.328, "600 K": 0.33}, "vibrational_entropy_at_300_k_j_per_k_and_mole_of_atoms": 37.3, "zero_point_energy_mev_per_atom": 28.8}, "vibrations": {"method": "Our sums over the same harmonic r²SCAN+rVV10 modes and Allen–Feldman diffusivities of our DFT code, with the cells pooled. A participation ratio is 1 where all atoms share a mode's energy equally.", "known_error": "They weren't checked against measurements. In four cells of various glasses, VASP's wavenumbers agreed within about 5 cm⁻¹ (root mean square). So small a cell describes the lowest band poorly, and overstates a localised mode's participation ratio.", "columns": ["per cent of the modes", "their mean diffusivity in mm²/s", "per cent of the conductivity at 300 K", "their mean participation ratio at Γ", "per cent of the infrared intensity at Γ, by the Born charges of cells 3, 4 and 5"], "by_wavenumber_per_cm": {"0 to 20": [0.4, 1.615, 5.2, null, 0.0], "20 to 40": [4.0, 0.455, 13.0, 0.39, 0.8], "40 to 60": [8.2, 0.312, 18.2, 0.48, 1.6], "60 to 80": [11.0, 0.247, 19.3, 0.52, 2.6], "80 to 100": [11.1, 0.198, 15.4, 0.53, 3.9], "100 to 120": [8.1, 0.147, 8.3, 0.45, 2.7], "120 to 140": [4.3, 0.089, 2.6, 0.35, 2.8], "140 to 160": [4.4, 0.088, 2.7, 0.29, 6.8], "160 to 180": [6.3, 0.074, 3.1, 0.28, 7.8], "180 to 200": [6.5, 0.065, 2.8, 0.3, 9.7], "200 to 220": [7.1, 0.055, 2.5, 0.27, 14.4], "220 to 240": [9.1, 0.052, 3.1, 0.28, 17.0], "240 to 260": [8.5, 0.041, 2.2, 0.24, 12.7], "260 to 280": [6.8, 0.029, 1.2, 0.17, 10.6], "280 to 300": [3.3, 0.012, 0.2, 0.08, 5.2], "300 to 320": [0.9, 0.002, 0.0, 0.03, 1.4]}}, "dielectric_response": {"method": "Perturbation theory in r²SCAN+rVV10 by our DFT code, on one shifted k-point, with the ions' part from the harmonic modes at Γ. One soft mode can dominate that part in a cell, so these are medians over cells 3, 4 and 5.", "known_error": "These weren't checked against measurements, and defect levels in a quenched cell's gap can inflate them. In 99 chalcogenide cells the electronic constant was a median 6% above that of a method in VASP, and the static one 9%. In cells 3, 4 and 5, the program warned that the k-points may be too few for this response.", "electronic_dielectric_constant": 12.0, "static_dielectric_constant": 17.3, "mean_born_charges_e": {"As": -0.77, "Ga": 2.39, "Ge": 1.37, "Se": -2.08}}, "run_times": ["r²SCAN+rVV10 relaxation, perturbation theory and Allen–Feldman sums in our DFT code, 3 runs (100 atoms): 2,752 to 3,702 s each on 16 vCPUs (AMD EPYC).", "r²SCAN+rVV10 relaxation, perturbation theory with a field and Allen–Feldman sums in our DFT code, 4 runs (100 atoms): 2,928 to 3,017 s each on 16 vCPUs (AMD EPYC)."]}